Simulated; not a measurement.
{"formula": "Sr2RhPd3Sb4", "space_group": "P-4m2", "property": "Bader charges", "method": {"name": "r²SCAN, with Bader's analysis of the density", "program": "our DFT code", "known_error": "In our tests on over 100 crystals, our DFT code's and VASP's mean charges of an element differed by 0.01 e in the median, and by about 0.3 e at most, in perchlorates, where our DFT code's match a calculation with all the electrons."}, "notes": ["Sites are numbered by element in the order of the structure's list, and are given only where an element's atoms differ by 0.05 e or more.", "A Bader charge is not an oxidation state: in a salt it's usually smaller, and in an alloy it also counts how the atoms share the space.", "Our own script averages the atoms' charges, and gives any maximum of the density on a bond between two like atoms of a non-metal or metalloid to those atoms.", "Electrons between the atoms, as in an electride, count as an atom's unless the density has a maximum there.", "The values leave out spin–orbit coupling."], "values": {"mean_charges_e": {"Sr": 1.44, "Rh": -0.66, "Pd": -0.69, "Sb": -0.04}, "charges_of_unlike_sites_e": {"Pd1": -0.58, "Pd2": -0.74}, "mean_basin_volumes_Å3": {"Sr": 19.4, "Rh": 22.5, "Pd": 22.5, "Sb": 25.8}}, "structure": {"cell": {"a": 4.659, "c": 10.702}, "sites": [["Sr", "2g", 0, 0.5, 0.2439], ["Rh", "1a", 0, 0, 0], ["Pd", "1b", 0.5, 0.5, 0], ["Pd", "2g", 0, 0.5, 0.6314], ["Sb", "1c", 0.5, 0.5, 0.5], ["Sb", "1d", 0, 0, 0.5], ["Sb", "2g", 0, 0.5, 0.8794]], "relaxed_in": "r²SCAN", "starting_structure": "a calculated one from the Alexandria database"}, "ground_state": {"method": "r²SCAN", "program": "our DFT code", "energy_above_hull_meV_per_atom": 26, "magnetic_order": "none"}, "run_times": {"this_property": ["Our DFT code, r²SCAN single point with Bader charges (10 atoms, 384 k-points): 46 s on 4 vCPUs (AMD EPYC)."]}}